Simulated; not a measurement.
{"material": "amorphous SiO₂/largely crystalline HfO₂ with an oxide layer of 50% Hg and 50% Ta", "family": "dipole layers between amorphous silica and largely crystalline hafnia", "design": {"dopant": "Hg", "codopant": "Ta", "share": 50}, "added_cations_1e14_per_cm2": {"Hg": 3.63, "Ta": 3.63}, "method": "Learned potentials made this structure. NEP89 quenched the two films, and PET-MAD relaxed them, and then, with every mass set to 25 u, melted the middle of the stack at 5000 K, held it at 3200 K for 4.5 ps, cooled it to 1400 K in 9 ps and then to 100 K, and relaxed it. r²SCAN at 500 eV (PAW, Γ point, dipole correction) then relaxed it for up to 12 steps, towards 0.12 eV/Å. Atoms tagged 0 stayed where the potentials put them, and those tagged 2 moved as one body. The undoped stacks' and crystalline oxides' values were calculated beforehand in the DFT code, with the same PAW files. A threshold shift is the vacuum step of a blank, which is the same stack with a layer of HfO₂, less this stack's.", "check_against_measurements": "This method missed its check: for six elements, differences between mean shifts were 0.32 V off, where 0.25 was allowed and predicting no change gives 0.44. That supports a large change's direction, and not its size. The other quantities are unchecked. No measured shift was compared for Hg.", "limits": "There is no silicon channel, gate metal or fixed charge, and the layer was put at the interface by hand. The potentials have no explicit long-range electrostatics. PET-MAD's energies favour large dipoles more than r²SCAN's do, so it probably exaggerates differences between layers. The slab's free faces can set its gap. The melt's height is fixed by an assumed volume for each oxide, which the added thickness mostly repeats.", "note": "This is one small glass. Its step scatters from glass to glass by 0.6 to 1.2 V, depending on the layer, so only the mean of many is a prediction. A state's shares are as the DFT code divides it among the atoms, and another division would give other shares.", "zero_of_the_shifts": "The blank only adds HfO₂ to HfO₂, which should shift nothing, yet its vacuum step lies 0.26 ± 0.05 V from that of the stack with no layer, for an unknown cause. So the zero of these shifts is unsure by about that much, and those from the blank were mostly more negative than the measured ones.", "r2SCAN": {"vacuum_step_hafnia_less_silica_eV": -1.755, "slab_gap_eV": 3.829, "highest_filled_state_shares": {"O": 0.86, "Si": 0.01, "Hf": 0.02, "Ta": 0.01, "Hg": 0.1}, "lowest_empty_state_shares": {"O": 0.49, "Si": 0.0, "Hf": 0.05, "Ta": 0.11, "Hg": 0.35}, "threshold_shift_V": 0.757, "largest_force_left_eV_per_angstrom": 0.072, "dopants": {"Hg": {"effective_coordination_number": 2.14, "oxygen_bond_angstrom": 2.012, "share_of_its_oxygens_on_Si": 0.33, "share_of_its_oxygens_on_Hf": 0.33}, "Ta": {"effective_coordination_number": 5.25, "oxygen_bond_angstrom": 1.958, "share_of_its_oxygens_on_Si": 0.11, "share_of_its_oxygens_on_Hf": 0.68}}, "Si_O_Si_bridges": 45, "oxygens_on_one_Si": 6, "O_O_bonds": 0}, "structure_from_the_learned_potentials": {"cell_angstrom": [10.5, 10.5, 30.0], "elements": "O O Si Si Si Si O Si O O O Si O O O O O O O O Si Si Si Si O O O O O O O Si O O O O O O Si O Si O O O Si Si Si Si O O Si Si Si O O O Si O O O O O O Si Si Si O O O O O O Hf O O O Hf O Hf O O Hf Hf O Hf O O O O Hf O Hf Hf O O O O O O O O O O O O O O O O Hf O O Hf Hf O Hf O O O O Hf Hf Hf O Hf Hf Hf Hf O O O O O O Hf O O O O Hf Hf O O Hf O Ta O O O O Ta Ta O O Ta Hg Hg O O O O O Hg Hg O O", "tags": "0100001111100111010100100100001000100110110110111110111110110001001100001121112222212221222111221122212121111112122221121212122112112221121121211111111111111111111111", "positions_angstrom": [[1.488, 1.186, 7.214], [3.475, 1.298, 10.274], [5.208, 3.607, 6.558], [2.001, 6.512, 8.779], [0.108, 1.765, 7.908], [2.524, 10.424, 6.988], [0.179, 3.76, 11.58], [8.174, 1.088, 12.089], [4.186, 2.979, 12.027], [4.246, 0.312, 12.581], [6.804, 1.389, 12.914], [10.142, 4.735, 8.208], [2.964, 9.984, 8.506], [9.818, 8.5, 10.383], [4.884, 9.579, 10.391], [9.047, 0.82, 13.478], [0.076, 7.246, 5.414], [8.939, 8.429, 12.853], [6.92, 10.474, 6.426], [6.175, 9.052, 12.773], [5.449, 0.636, 6.76], [6.545, 5.991, 6.699], [5.286, 4.046, 11.5], [3.738, 6.014, 6.423], [5.057, 3.62, 8.174], [6.418, 3.697, 10.353], [7.717, 6.801, 5.943], [5.443, 2.107, 6.081], [2.614, 6.814, 5.59], [1.752, 9.341, 6.056], [2.292, 7.191, 10.199], [5.653, 4.68, 9.237], [9.348, 0.839, 7.399], [1.266, 7.563, 7.782], [7.378, 7.869, 10.86], [9.539, 5.99, 7.387], [3.376, 6.123, 8.008], [3.743, 8.207, 12.287], [10.123, 4.842, 12.642], [9.103, 8.836, 6.529], [4.786, 9.407, 12.007], [0.127, 1.927, 9.534], [10.342, 3.314, 7.428], [8.622, 2.325, 11.199], [7.177, 5.128, 13.72], [9.23, 7.217, 6.343], [3.424, 1.54, 11.894], [7.382, 7.999, 12.509], [4.629, 5.178, 10.446], [9.226, 4.239, 9.462], [9.81, 3.046, 10.423], [4.172, 0.146, 9.385], [2.468, 7.328, 11.815], [8.592, 4.529, 13.171], [10.048, 6.264, 11.879], [1.156, 8.24, 12.311], [10.138, 7.876, 11.87], [7.96, 9.428, 8.623], [1.977, 1.584, 12.602], [8.08, 10.375, 11.044], [6.523, 4.466, 6.132], [3.907, 4.44, 5.995], [3.986, 0.092, 6.24], [8.289, 9.051, 10.148], [1.427, 7.761, 6.166], [8.323, 10.082, 7.197], [5.92, 4.563, 12.878], [7.244, 9.656, 15.301], [5.176, 6.732, 6.232], [1.083, 5.178, 8.819], [6.45, 5.825, 8.35], [5.37, 0.556, 8.38], [7.258, 3.697, 20.418], [7.945, 7.022, 19.86], [7.452, 4.346, 22.764], [5.904, 0.206, 17.23], [5.838, 0.992, 19.133], [0.511, 5.016, 18.928], [7.452, 8.127, 24.142], [0.457, 6.88, 22.561], [3.952, 4.352, 22.773], [5.703, 5.462, 23.047], [3.95, 8.13, 24.148], [7.768, 1.96, 19.236], [5.702, 0.218, 23.055], [0.452, 4.351, 22.773], [9.202, 1.581, 24.535], [5.422, 2.682, 20.331], [2.201, 1.586, 24.543], [3.952, 2.882, 24.166], [5.702, 1.583, 24.533], [9.267, 0.429, 19.084], [7.385, 8.701, 20.796], [2.163, 5.196, 20.92], [2.202, 9.278, 24.579], [2.202, 4.03, 24.586], [7.245, 9.775, 19.032], [7.04, 4.709, 18.66], [9.198, 4.026, 24.584], [0.455, 9.605, 22.763], [3.944, 1.633, 22.58], [7.009, 4.741, 15.284], [2.2, 6.836, 24.526], [6.07, 2.136, 15.29], [7.45, 1.628, 22.578], [9.142, 4.363, 20.843], [8.98, 9.572, 17.403], [2.108, 7.739, 17.356], [0.091, 7.539, 18.927], [5.932, 6.539, 18.914], [9.014, 4.354, 17.282], [3.94, 6.881, 22.562], [0.565, 3.763, 20.459], [0.454, 8.128, 24.148], [5.704, 9.274, 24.574], [2.202, 0.224, 23.06], [7.452, 9.601, 22.756], [0.671, 10.228, 18.404], [5.797, 10.376, 20.983], [3.95, 9.605, 22.763], [2.052, 1.037, 19.214], [0.452, 2.881, 24.167], [7.192, 3.415, 16.754], [9.203, 6.831, 24.515], [1.932, 6.577, 19.087], [9.202, 5.462, 23.047], [2.202, 5.468, 23.052], [3.907, 9.269, 20.648], [2.479, 2.834, 20.122], [5.705, 4.028, 24.585], [5.802, 5.168, 20.901], [3.996, 5.561, 18.944], [5.7, 6.834, 24.513], [0.454, 1.633, 22.58], [7.452, 2.879, 24.163], [2.322, 0.059, 20.978], [0.1, 1.963, 19.56], [9.201, 9.271, 24.573], [8.438, 1.942, 16.039], [9.145, 6.199, 18.32], [9.204, 0.218, 23.056], [5.539, 7.909, 20.342], [7.45, 6.874, 22.559], [3.968, 4.177, 20.448], [3.795, 0.326, 15.385], [7.484, 0.955, 14.717], [9.022, 10.098, 20.837], [5.479, 2.666, 17.688], [2.517, 5.869, 12.427], [3.551, 3.375, 15.348], [4.236, 1.949, 16.26], [0.274, 8.649, 17.094], [0.793, 9.492, 15.517], [7.105, 6.721, 13.441], [6.961, 9.076, 17.133], [10.154, 4.458, 15.667], [3.072, 4.677, 13.913], [2.635, 7.895, 20.245], [9.905, 7.065, 16.578], [3.971, 0.033, 19.078], [2.831, 1.8, 17.529], [7.472, 7.159, 17.465], [3.457, 9.181, 16.555], [1.371, 0.24, 13.994], [5.306, 8.082, 17.588], [0.579, 4.742, 13.953]]}, "structure_after_r2SCAN": {"cell_angstrom": [10.5, 10.5, 30.0], "elements": "O O Si Si Si Si O Si O O O Si O O O O O O O O Si Si Si Si O O O O O O O Si O O O O O O Si O Si O O O Si Si Si Si O O Si Si Si O O O Si O O O O O O Si Si Si O O O O O O Hf O O O Hf O Hf O O Hf Hf O Hf O O O O Hf O Hf Hf O O O O O O O O O O O O O O O O Hf O O Hf Hf O Hf O O O O Hf Hf Hf O Hf Hf Hf Hf O O O O O O Hf O O O O Hf Hf O O Hf O Ta O O O O Ta Ta O O Ta Hg Hg O O O O O Hg Hg O O", "tags": "0100001111100111010100100100001000100110110110111110111110110001001100001121112222212221222111221122212121111112122221121212122112112221121121211111111111111111111111", "positions_angstrom": [[1.488, 1.186, 7.214], [3.488, 1.333, 10.232], [5.208, 3.607, 6.558], [2.001, 6.512, 8.779], [0.108, 1.765, 7.908], [2.524, 10.424, 6.988], [0.126, 3.804, 11.607], [8.113, 1.17, 12.081], [4.161, 3.01, 12.004], [4.167, 0.341, 12.553], [6.749, 1.521, 12.896], [10.142, 4.735, 8.208], [2.964, 9.984, 8.506], [9.79, 8.602, 10.41], [4.854, 9.578, 10.398], [9.006, 0.983, 13.47], [0.076, 7.246, 5.414], [8.897, 8.488, 12.87], [6.92, 10.474, 6.426], [6.119, 9.108, 12.779], [5.449, 0.636, 6.76], [6.545, 5.991, 6.699], [5.271, 4.069, 11.494], [3.738, 6.014, 6.423], [5.057, 3.62, 8.174], [6.412, 3.706, 10.362], [7.717, 6.801, 5.943], [5.443, 2.107, 6.081], [2.614, 6.814, 5.59], [1.752, 9.341, 6.056], [2.267, 7.267, 10.165], [5.653, 4.68, 9.237], [9.348, 0.839, 7.399], [1.266, 7.563, 7.782], [7.35, 7.927, 10.855], [9.539, 5.99, 7.387], [3.376, 6.123, 8.008], [3.695, 8.225, 12.298], [10.044, 4.919, 12.622], [9.103, 8.836, 6.529], [4.73, 9.433, 12.01], [0.123, 1.951, 9.538], [10.342, 3.314, 7.428], [8.587, 2.359, 11.149], [7.119, 5.213, 13.697], [9.23, 7.217, 6.343], [3.394, 1.584, 11.841], [7.338, 8.076, 12.496], [4.625, 5.198, 10.435], [9.221, 4.265, 9.461], [9.8, 3.074, 10.42], [4.172, 0.146, 9.385], [2.41, 7.392, 11.777], [8.519, 4.579, 13.149], [9.954, 6.323, 11.823], [1.106, 8.275, 12.312], [10.084, 7.932, 11.874], [7.96, 9.428, 8.623], [1.919, 1.663, 12.474], [7.993, 10.424, 11.074], [6.523, 4.466, 6.132], [3.907, 4.44, 5.995], [3.986, 0.092, 6.24], [8.256, 9.116, 10.161], [1.427, 7.761, 6.166], [8.323, 10.082, 7.197], [5.869, 4.605, 12.88], [7.085, 9.972, 15.293], [5.176, 6.732, 6.232], [1.083, 5.178, 8.819], [6.45, 5.825, 8.35], [5.37, 0.556, 8.38], [7.102, 4.18, 20.365], [7.801, 7.527, 19.827], [7.298, 4.973, 22.683], [5.676, 0.622, 17.161], [5.666, 1.457, 19.067], [0.393, 5.454, 18.85], [7.299, 8.754, 24.062], [0.304, 7.507, 22.48], [3.799, 4.978, 22.692], [5.55, 6.089, 22.966], [3.797, 8.756, 24.067], [7.608, 2.469, 19.081], [5.549, 0.845, 22.974], [0.299, 4.977, 22.692], [9.049, 2.208, 24.454], [5.276, 3.176, 20.259], [2.048, 2.212, 24.462], [3.799, 3.508, 24.086], [5.549, 2.21, 24.452], [9.125, 0.912, 18.961], [7.241, 9.215, 20.745], [2.011, 5.69, 20.862], [2.049, 9.905, 24.498], [2.049, 4.657, 24.505], [7.078, 10.273, 18.963], [6.902, 5.17, 18.626], [9.045, 4.653, 24.504], [0.302, 10.231, 22.682], [3.791, 2.259, 22.499], [6.986, 4.943, 15.28], [2.047, 7.462, 24.445], [6.057, 2.421, 15.249], [7.297, 2.255, 22.497], [8.996, 4.858, 20.738], [8.821, 9.945, 17.373], [1.951, 8.116, 17.295], [-0.064, 7.966, 18.898], [5.778, 6.994, 18.903], [8.896, 4.738, 17.294], [3.787, 7.507, 22.481], [0.421, 4.224, 20.384], [0.301, 8.755, 24.066], [5.551, 9.901, 24.494], [2.049, 0.851, 22.979], [7.299, 10.228, 22.675], [0.516, 10.664, 18.338], [5.643, 10.915, 20.928], [3.797, 10.232, 22.682], [1.9, 1.501, 19.101], [0.299, 3.508, 24.086], [7.138, 3.682, 16.806], [9.05, 7.458, 24.434], [1.804, 7.019, 19.038], [9.049, 6.088, 22.966], [2.048, 6.095, 22.97], [3.745, 9.76, 20.611], [2.335, 3.332, 19.966], [5.552, 4.654, 24.504], [5.648, 5.681, 20.838], [3.844, 6.023, 18.908], [5.547, 7.46, 24.432], [0.301, 2.26, 22.499], [7.299, 3.506, 24.082], [2.172, 0.598, 20.911], [-0.046, 2.436, 19.46], [9.048, 9.898, 24.492], [8.4, 2.194, 16.113], [8.993, 6.598, 18.308], [9.05, 0.845, 22.975], [5.405, 8.433, 20.301], [7.297, 7.501, 22.478], [3.812, 4.646, 20.409], [3.716, 0.577, 15.268], [7.467, 1.237, 14.724], [8.862, 10.658, 20.746], [5.335, 3.056, 17.628], [2.406, 5.902, 12.31], [3.55, 3.579, 15.231], [4.199, 2.165, 16.176], [0.088, 9.029, 17.071], [0.587, 9.828, 15.468], [7.044, 6.789, 13.39], [6.781, 9.471, 17.132], [10.045, 4.802, 15.679], [3.01, 4.81, 13.809], [2.481, 8.401, 20.144], [9.742, 7.427, 16.566], [3.822, 0.473, 19.032], [2.728, 2.105, 17.386], [7.309, 7.581, 17.446], [3.272, 9.474, 16.424], [1.258, 0.45, 13.925], [5.134, 8.502, 17.596], [0.484, 4.927, 13.949]]}, "run_times": ["melt and quench of 2 cells with the learned potential PET-MAD, 64 runs (166 atoms): 2,967 to 5,848 s each on 4 vCPUs (AMD EPYC, Intel Xeon).", "r²SCAN relaxation, 120 runs (166 atoms): 178 to 1,209 s each on 16 vCPUs (AMD EPYC, Intel Xeon).", "HSE06 single point, 3 runs (166 atoms): 631 to 930 s each on 16 vCPUs (AMD EPYC, Intel Xeon)."]}